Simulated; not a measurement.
{"formula": "Y2RhIrGa2", "space_group": "Pmc2_1", "property": "Mössbauer parameters", "of": {"nucleus": "193Ir"}, "method": {"name": "r²SCAN", "program": "dft", "known_error": "These runs use's own PAW data, which differ from the ground state's."}, "notes": ["Spin–orbit coupling is left out, which can move the gradients at and beside Ir. In our tests it moved some heavy elements' by next to nothing, and Bi's in Bi₂Se₃ by over half."], "structure": {"cell": {"a": 4.467, "b": 7.214, "c": 7.065}, "sites": [["Y", "2a", 0, 0.0561, 0], ["Y", "2b", 0.5, 0.4443, 0.0288], ["Rh", "2a", 0, 0.3154, 0.6745], ["Ir", "2b", 0.5, 0.1832, 0.3503], ["Ga", "2a", 0, 0.3539, 0.3152], ["Ga", "2b", 0.5, 0.1451, 0.71]], "relaxed_in": "r²SCAN", "starting_structure": "a guess, made by putting other elements into another crystal's structure, and relaxing or resizing it with learned potentials"}, "values": {"sites": {"Ir": {"isomer_shift_mm_per_s": 0.63, "quadrupole_splitting_mm_per_s": 1.7, "Vzz_1e21_V_per_m2": 10.9, "asymmetry": 0.23, "Vzz_axis": "towards a neighbouring Ga"}}}, "ground_state": {"method": "r²SCAN", "program": "dft", "energy_above_hull_meV_per_atom": 0, "magnetic_order": "none"}, "notes_on_the_results": {"notes": ["The parameters are for atoms at rest. Velocities are for the γ ray of 73 keV. The splitting has the sign of eQVzz, for the ground level's tabulated quadrupole moment Q of +751 mb (Stone, IAEA, INDC(NDS)-0833, 2021).", "By Löwdin's projections in the DFT code, Ir's d orbitals hold 8.10 electrons, and dxy + dx²−y² − (dxz + dyz)/2 − dz² is +0.04, with z along the axis of Vzz. These counts move charge from anions to cations, so they compare only between sites with like neighbours, and to about 0.03 electron. A positive imbalance makes Vzz more positive, but uneven p orbitals, which aren't counted, often outweigh it.", "The isomer shift is against Ir metal, from the density at the nucleus by a straight line that is fitted to the measured shifts of 7 sites. So few sites make the known error itself unsure, and five of them are complex ions, which we calculated in salts of our own choice."]}, "run_times": {"this_property": ["r²SCAN single point with electric field gradients (12 atoms, 840 k-points): 4.3 min on 4 vCPUs (Intel Xeon).", "r²SCAN single point with electric field gradients on a coarser k-mesh as a check (12 atoms, 400 k-points): 45 s on 4 vCPUs (Intel Xeon).", "r²SCAN single point (12 atoms, 400 k-points): 27 s on 16 vCPUs (AMD EPYC).", "Together these used 28 vCPU-minutes."]}}